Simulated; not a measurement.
{"formula": "Mn2Co3Zn", "space_group": "Cmmm", "property": "magnetocrystalline anisotropy and orbital moments", "method": {"name": "r²SCAN with spin–orbit coupling, in the projected form, by second variation, summed by tetrahedra", "program": "dft", "known_error": "On 20 ferromagnetic metals in our tests, given their measured structures and orders, it had the measured easy direction for 16 and the anisotropy constant within a factor of two for 10, but another order can reverse its sign. r²SCAN has no unique form for spins that can tilt. On 60 random magnets with small cells, in the DFT code but with smearing, older PAW data and coarser k-meshes, the spin–orbit part in its multicollinear form, which we trust less, differed from the projected form's by a median of 21%, and had the other sign for 6. In the projected form, second variation came within 10% of self-consistent runs for 56 of the 58 of those that had both."}, "notes": ["These values belong to the calculated collinear order, which may well not be the real one, and another order would have others.", "Spin–orbit coupling is added to the collinear state by second variation. In r²SCAN the spin moments within atomic spheres are Mn 3.25, Co1 1.74, Co2 1.55, Zn −0.07 μB. The magnetic atoms are taken to be those of Mn, Co1 and Co2.", "The anisotropy field is 2K/M, the magnetic hardness is √(K/μ₀M²), and the bound on the energy product is for a coercivity as large as that field.", "The anisotropy is for 0 K, and includes the dipolar energy. We haven't tested the orbital moments against measurements.", "An element's sites are numbered as they come in the structure.", "The remaining notes are on the crystal's structure and ground state.", "r²SCAN puts the magnetic metals Cr, Fe and Co too low in energy beside many of their compounds, so one that has been made can seem unstable, most of all where that element is among its competing phases.", "r²SCAN can give a metal moments that are too large, or that the real one lacks, and can choose the wrong order.", "r²SCAN's large moments on Mn made several metals' volumes over 5% too large in our tests."], "values": {"anisotropy_constant_MJ_per_m3": 0.22, "anisotropy_energy_meV_per_magnetic_atom": 0.02, "easy_axis": "b", "hard_axis": "a", "direction_is_clear_of_the_k_point_error": true, "anisotropy_field_T": 0.32, "magnetic_hardness_parameter": 0.3, "bound_on_the_energy_product_kJ_per_m3": 367, "spin_magnetisation_T": 1.78, "orbital_moments_μB": {"spins along b": {"Mn": 0.013, "Co1": 0.084, "Co2": 0.054, "Zn": -0.002}, "spins along c": {"Mn": 0.012, "Co1": 0.076, "Co2": 0.062, "Zn": -0.002}}}, "structure": {"cell": {"a": 4.029, "b": 11.984, "c": 2.954}, "sites": [["Mn", "4i", 0, 0.3308, 0], ["Co", "2c", 0.5, 0, 0.5], ["Co", "4j", 0, 0.1639, 0.5], ["Zn", "2a", 0, 0, 0]], "relaxed_in": "r²SCAN", "starting_structure": "a calculated one from the Alexandria database"}, "ground_state": {"method": "r²SCAN", "program": "dft", "energy_above_hull_meV_per_atom": 100, "magnetic_order": "ferromagnetic"}, "notes_on_the_results": {"notes": ["The easiest direction is b. Spins along c cost 0.0199 meV per magnetic atom more, and along a, the hardest, 0.0389. The barrier between the first two is K = 0.224 MJ/m³, to within about 0.045 from the k-points and how they are summed.", "In meV per magnetic atom, the energy along c less that along b is made of +0.0239 from spin–orbit coupling in second variation with smearing, +0.0080 from removing the smearing and −0.0120 from the dipolar fields between the atoms (without a sample's shape). Half the change in each element's spin–orbit energy is Mn +0.0002, Co +0.0138, Zn +0.0093. That splits what two elements cause together equally between them, and would add up to the first part if second order were exact.", "Orbital moments are means over a site's atoms, projected on orthogonalised (Löwdin) atomic orbitals, in second variation, and positive where parallel to the atom's spin.", "The dipolar part is summed over the spin density of the run without spin–orbit coupling. It leaves out each atom's field on itself, taking an atom to be all the points that lie nearest to it. With touching spheres as the atoms, it would be −0.0117 meV per magnetic atom, in place of −0.0120.", "In its projected form, r²SCAN sees the spin density only along the direction that is being tested, so a tilt of the spins away from that direction has no exchange field.", "The finest k-mesh has 6,240 points. The directions' energies are summed on it by tetrahedra, which have no smearing but converge more slowly with the k-mesh. The density, the spin and orbital moments and the elements' shares have a Gaussian smearing of 0.1 eV. The PAW data and the cutoff, of 561 eV, are the defaults of the DFT code."]}, "run_times": {"this_property": ["r²SCAN single point (6 atoms, 780 k-points, spin-polarised): 32 s on 4 vCPUs (Intel Xeon).", "NumPy and SciPy, dipolar sum over the spin density: 4 s on 4 vCPUs (Intel Xeon).", "r²SCAN single point with force-theorem magnetic anisotropy, continued from the converged state (6 atoms, 780 k-points, 6,240-point k-mesh for the non-self-consistent bands, spin-polarised): 4.8 min on 4 vCPUs (Intel Xeon).", "Together these used 21 vCPU-minutes."]}}